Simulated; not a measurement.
{"fragment": "TaBr", "formula": "TaBr", "covered_by": "C*, 13 in the cell, or 9.3 a nm²", "face": "Al₃Ta(110)", "about": "Part of a network of reactions for the thermal atomic layer deposition of Al3Ta on itself. The slab was cut from the crystal at rev-vdW-DF2's lattice (a = 3.846, c = 8.550 Å), and is 8.1 Å thick, with its lowest 57% of atoms held and Al outermost. In rev-vdW-DF2 it had the lowest surface energy of 23 endings of 9 low-index faces that aren't polar, each in its smallest cell, at chemical potentials midway between those of the film's equilibria with its two neighbouring solids. In rev-vdW-DF2's tests of this slab with Cl, CO and an adatom, a finer k-mesh than the energies' moved an energy of adsorption by up to 0.01 eV (0.7%), a wider cell (where the site was the same) by 0.01 eV (0.6%), and more held layers by 0.04 eV (2.3%), where the percentages are of those energies' mean size.", "method": "Plane-wave PAW DFT in our DFT code. rev-vdW-DF2 made the structures and vibrations, from starts that learned potentials proposed, and r²SCAN+rVV10, optB88-vdW and RPBE are single points on those structures. optB88-vdW is close kin to rev-vdW-DF2, so their agreement shows little. RPBE has no dispersion, so it binds large fragments too weakly, to the slab and to each other. A star marks what is adsorbed. Energies are electronic, with no zero-point energy unless they say so. PET-MAD ran with D3 dispersion. The slab is Al66Ta18, with its lowest 48 atoms held, in a cell of 1.40 nm² by 25 Å, with a dipole correction. Its k-mesh is 2×2 shifted for structures and 3×3 for energies, which are extrapolated from a Gaussian smearing of 0.2 eV. Each energy had a search for lower electronic states. rev-vdW-DF2's also tested for a magnet, and the other methods have spin only where it found one. In a bond or a structure the slab's atoms are marked (s) and the layer's (l), and z is from the slab's highest atom under the layer alone. Atoms count as bonded within 1.22 times the sum of their covalent radii plus 0.1 Å, and hollows of different stacking aren't told apart. Wavenumbers are with the slab held still, so by the reduced mass the stretch of a bond to one of its atoms is too low, by up to about half where that atom is much the lighter. The layer is held still too, so the stretch of a heavy atom's bond to one of its light atoms can be several times too low. The layer's copies are spectators, and whatever the equation names is added to them. Every structure has that same count, which stay whole on the slab but are arranged anew, and its energy is taken against the layer alone, as its own search arranged it, which needn't be the lowest way. What is added can squeeze the spectators into the rest of a small cell, which can cost more than on a wide face at this coverage. Only a metal atom that is added, bare or in a complex, may bond to spectators, and not if one of its ligands is their like. Any other bond to one counts as another species, and so as another step. Whether such a layer would form, or last at a process's temperature, isn't tested here.", "the_layer_alone_in_rev-vdW-DF2": {"copies_by_their_bonds": {"C to 4 Al and 1 Ta": 7, "C to 3 Al and 1 Ta": 4, "C to 5 Al and 2 Ta": 1, "C to 4 Al and 2 Ta": 1}, "copies_under_a_slab_atom": 6, "it_rebuilds_the_face": "It moves atoms of the slab by up to about 1.7 Å."}, "known_errors": ["Against 9 binding energies of H, O and small molecules on Ru, Rh and Ir, derived from measurements, the mean absolute error was 0.33 eV (29% of the mean size) in rev-vdW-DF2, 0.49 (43%) in r²SCAN+rVV10, 0.33 (29%) in optB88-vdW and 0.29 (25%) in RPBE. In rev-vdW-DF2, all of them were too strong. RPBE's error is mostly that of NH₃ and two alkanes, which it binds too weakly or not at all. In rev-vdW-DF2, 7 differences between them of over 0.2 eV (0.61 on average) were 25% off, and 100% had the right sign. So rev-vdW-DF2 missed our pass mark (0.2 eV and 25%, with differences under 50% off and 85% right in sign). Trends between faces are barely tested. No measured case had a halogen, a precursor or a large ligand, or was on Mo or a compound.", "In all 26 whole reactions that were checked against tabulated enthalpies (of metal halides, carbonyls and RuO₄), all four methods put the way from the gaseous precursor to the film too far uphill, by a mean 1.6 to 1.9 eV a molecule (47% to 57% of the mean size). Their spread doesn't show this error, and how it's shared among the steps is unknown.", "That check is of clean faces. Among spectators only two values were checked, water's binding among O on Ru and CO's barrier to burning among O on Rh (with 0.44 of a layer, against the measured 0.5), and the mean absolute error was 0.18 eV (20% of the mean size) in rev-vdW-DF2, 0.33 (37%) in r²SCAN+rVV10, 0.18 (21%) in optB88-vdW and 0.27 (30%) in RPBE. These are too few for a pass.", "A lower arrangement may exist. A fragment that is no step's reactant has seldom had such a start.", "Of 161 random states and tops on covered faces, a search twice as long from another seed found one lower by over 0.1 eV for 29 (18%), by 1.12 eV at most, and only a higher one for 25. It found one for 1 of the 2 that had none.", "In 14 random cases with no spin in the narrower cells, VASP's r²SCAN+rVV10 gave the saddles' heights over their two ends within 0.008 eV of this program's on average (1.0% of their mean size), and 0.04 eV at worst."], "search": "The learned potential PET-MAD relaxed 124 starts, and then 128 changes to the lowest. Some were set aside, as two spectators came within bonding distance (65 starts); one of the slab's atoms left its site (7 starts); it broke up (1 start). Another learned potential relaxed the lowest again. DFT relaxed 4 of the proposed structures.", "reaction": "Ta(solid) + HBr(g) → TaBr* + 0.5 H2(g)", "its_energy_eV": {"covered": {"rev-vdW-DF2": -2.73, "r²SCAN+rVV10": -3.06, "optB88-vdW": -2.79, "RPBE": -2.92, "range": "0.33 eV, 11% of their mean size (0.33 eV without RPBE)", "signs": "agree"}, "clean": {"rev-vdW-DF2": -0.24, "r²SCAN+rVV10": -0.33, "optB88-vdW": -0.37, "RPBE": -0.25}}, "rise_from_the_clean_face_eV": {"rev-vdW-DF2": -2.49, "r²SCAN+rVV10": -2.72, "optB88-vdW": -2.42, "RPBE": -2.67, "range": "0.30 eV, 12% of their mean size (0.30 eV without RPBE)", "signs": "agree"}, "in_rev-vdW-DF2": {"bonded": "Ta to 4 Al and 1 Ta; Ta to a spectator's C (×3)", "bonded_on_the_clean_face": "Ta to 5 Al", "bonds_to_the_slab_Å": {"Ta1–Al(s)": [2.89, 2.9, 2.92, 2.94], "Ta1–Ta(s)": [2.94]}, "own_bonds_Å": {"Ta1–Br2": 2.5}, "bader_charge_e": 1.18, "bader_charges_e": {"Ta1": 1.75, "Br2": -0.57}, "work_function_eV": {"the_layer_alone": 3.86, "with_it": 4.59}, "wavenumbers_cm-1": "29 40 130 167 178 248", "to_the_nearest_spectators_Å": ["Ta1–C(l) 2.01", "Ta1–C(l) 2.02", "Ta1–C(l) 2.17"], "structure_Å": "Ta1 0.00 0.00 -0.01; Br2 -0.71 -0.91 2.21; Ta(s) -1.21 0.33 -2.67; Al(s) 1.59 0.20 -2.44; Al(s) 1.62 -2.36 -0.41; Al(s) 2.94 0.15 -0.05; Al(s) -0.29 2.73 -0.94; C(l) -1.50 1.12 -0.73; C(l) 1.39 1.45 -0.25; C(l) 0.11 -1.30 -1.75"}, "notes_on_the_results": {"doubts": ["TaBr*, with the layer, moves an atom of the slab by about 2.29 Å, so it doesn't simply lie on the face as that was cut.", "In rev-vdW-DF2 1 of 4 starts of TaBr* didn't stay as they were. The lowest of those moved an atom of the surface by 2.3 Å, 0.13 eV above the given state."]}, "run_times": ["a search for a fragment's layers with the learned potential PET-MAD (102 atoms): 2,537 s on 16 vCPUs (AMD EPYC).", "anneals by molecular dynamics, and relaxations with a learned potential, and not DFT (97 atoms): 112 s on one shared H100.", "relaxations with a learned potential, and not DFT, 2 runs (97 to 99 atoms): 1 to 2 s each on one shared H100.", "rev-vdW-DF2 relaxation of a slab in our DFT code, 9 runs (97 to 99 atoms): 92 to 288 s each on 16 vCPUs (AMD EPYC, Intel Xeon).", "rev-vdW-DF2 single point on a slab in our DFT code, with a search for lower electronic states, 4 runs (97 to 99 atoms): 45 to 272 s each on 16 vCPUs (AMD EPYC, Intel Xeon).", "a search for a fragment's poses with the learned potential PET-MAD (86 atoms): 120 s on 16 vCPUs (AMD EPYC).", "a search for a fragment's poses among spectators with the learned potential PET-MAD (99 atoms): 1,178 s on 16 vCPUs (AMD EPYC).", "r²SCAN+rVV10 single point on a slab in our DFT code, with a search for lower electronic states, 2 runs (97 to 99 atoms): 268 to 309 s each on 16 vCPUs (AMD EPYC, Intel Xeon).", "optB88-vdW single point on a slab in our DFT code, with a search for lower electronic states, 2 runs (97 to 99 atoms): 51 to 81 s each on 16 vCPUs (Intel Xeon).", "RPBE single point on a slab in our DFT code, with a search for lower electronic states, 2 runs (97 to 99 atoms): 43 to 48 s each on 16 vCPUs (AMD EPYC).", "rev-vdW-DF2 force constants of an adsorbate by finite differences in our DFT code (99 atoms): 376 s on 16 vCPUs (Intel Xeon)."]}